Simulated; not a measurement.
{"title": "Selective deposition: MoO₂Cl₂ [dichlorodioxomolybdenum] on a layer of the inhibitor SiMe₃(NMe₂) [(dimethylamino)trimethylsilane] on bare Ru(10-10)", "layer": {"each_molecule_binds_by": "SiMe₃(NMe₂) → SiC₅H₁₄N* + ½ H₂", "molecules_in_the_full_cell": 2, "molecules_per_nm2": 2.2, "note": "The layer is taken as given here, whether or not it would form and last at a process's temperature."}, "notation": "A star marks what is bound to the surface, and an inhibitor's group is written as its formula in square brackets.", "series": [{"series": "Selective deposition: MoO₂Cl₂ [dichlorodioxomolybdenum] on a layer of SiMe₃(NMe₂) [(dimethylamino)trimethylsilane] on each surface", "what_changes": "the surface"}, {"series": "Selective deposition: each precursor on a layer of SiMe₃(NMe₂) [(dimethylamino)trimethylsilane] on bare Ru(10-10)", "what_changes": "the precursor"}, {"series": "Selective deposition: MoO₂Cl₂ [dichlorodioxomolybdenum] on a layer of each inhibitor on bare Ru(10-10)", "what_changes": "the inhibitor"}], "method": {"slab": "The slab was cut from the bulk crystal, with 8 atomic layers. The lowest 4 are held at the bulk's places. Learned potentials proposed the layer's packing. For this record DFT relaxed all but the 32 held atoms of the slab's 106 (Ru₆₄Si₂C₁₀H₂₈N₂), in a periodic cell of 10.79 by 10.07 Å at 122° (0.92 nm²) that is 27.5 Å high. Those atoms and that height are the full layer's.", "dft": "Plane-wave PAW DFT, with a cutoff of 540 eV (around which the plane waves fade out), a 3×3 mesh of k-points centred on Γ, Gaussian smearing of 0.2 eV and a dipole correction. Each gas is one molecule in a box, at the same cutoff. Structures were converged on r²SCAN+rVV10's own forces, to 0.05 eV/Å, or at worst 0.1, unless a doubt says otherwise, by our optimiser, in which a learned potential only chooses the next point. Each energy is then a single point with a search for lower electronic states, magnetic ones included. That search keeps the slab's magnetic order. The values in optB88-vdW and rev-vdW-DF2 are such single points on r²SCAN+rVV10's structures, and not those methods' own minima or saddles.", "search": "The structures were proposed by the potential PET-MAD (PET-MAD-S 1.6, learned from r²SCAN without spin), with D3(BJ) added. For binding, the whole precursor was dropped on the layer from up to 32 starts, and the lowest were briefly annealed with the layer. A reaction's own start counts as bound too, unless the potential's way in to it has a hump that would hinder it. A lower start behind such a hump is noted, or listed as a reaction if it binds by over 1.8 eV. Each search's energies count from the lowest, in DFT, of a few forms of the layer alone, among them any lower one that it had itself made. These reactions were searched, unless a note says otherwise: the sort that is fastest on the clean face and up to two others, at the roomiest places that the layer leaves, and the likeliest of a few sorts of attack on the inhibitor. For each, the precursor was lowered into the layer from up to 32 starts, held with its bonds half made, and annealed. The lowest structures were climbed to saddles, or scanned along those bonds. Where the top was low, the precursor was also drawn back out by stages, to look for a higher point on its way in. DFT then converged the best path's top and its products, but didn't follow the path between them. A saddle has a negative curvature in DFT along the reacting bonds, and may have soft unstable motions besides. Where none was reached, the top is a structure that springs held, without the springs' energy, which can lie above or below the true saddle. Where the way in has a top too, the values are for the one whose free energy at 500 K is estimated to be higher, and each rate takes whichever is higher by its own method and temperature. A second learned potential also annealed some of the best structures, and its structure is used where DFT found that clearly lower. A lower pose or path, or another reaction altogether, may exist.", "states": "All of these are r²SCAN+rVV10's, unless a key names another method. An atom's number is its place in the cell, and a bonded neighbour is any atom within about 1.3 times the sum of the covalent radii, which at a saddle can be a mere contact. Energies count from the surface before the step, with any arriving gas far away. Atoms' moments are Hirshfeld's. The dipole is the whole cell's, and is positive where its positive end is on top. The room above a site is the mean distance to the inhibitors' nearest heavy atom from points 1.5, 3 and 4.5 Å above it, each counted up to 6 Å. Positions are those of the precursor and the atoms that hold it, with the vacuum along +z.", "rates": "Rates are by transition-state theory, from each named method's energies on r²SCAN+rVV10's structures, with a value for each temperature. The spread is the range of the methods' logarithms. rev-vdW-DF2 and optB88-vdW are close kin, so their agreement shows little. Gases are ideal, with their translation, rigid rotation, symmetry number and spin. Vibrations from the clean face are r²SCAN+rVV10's harmonic ones for the same sort of state without the inhibitor, so they leave out any entropy that crowding takes. Estimated vibrations come from a rule of ours, which turns a gas's rigid motions into soft vibrations and is fitted to calculated ones, so their prefactors are only typical ones. On 919 calculated states, most of them outside that fit, it misses the free energy's thermal part by 12% on average (about 13-fold in a rate at 280 °C), and by far more with bulky ligands, so it's shifted to match a like calculated state where there is one. Every site is taken to cover 0.2 nm², to match the calculated one, to ignore its neighbours and to trap each molecule that strikes it while it's empty. Desorption follows from that by detailed balance. “At once” marks a constant over kT/h, about 10¹³ s⁻¹, where this theory fails and no spread is given. A reaction's rate is how fast an unreacted site is converted for good, if that were its only reaction. A product can fall back until its by-product leaves, or until a further step uses it up, which is assumed to take a second. Only the time that a site spends unreacted is counted, so a rate can exceed that step's. The rate includes the wait for a molecule, so it can't exceed the collisions, and methods that all reach that limit may still differ on the barrier. Tunnelling, other conformers and a weakly bound molecule's free gliding are left out, so the spread isn't the whole error. These are single steps on an ideal face, and not rates of growth."}, "known_errors": ["This method's transition states missed our check against measurements: r²SCAN+rVV10 put 18 of 19, mostly of small molecules on silicon and metals, lower against the gas than experiments do, and was off by 0.38 eV on average (76% of their mean size, or 3.7 decades in a rate at 250 °C), and rev-vdW-DF2 by 0.30 eV (59%). A second check judged r²SCAN+rVV10's mean errors by pass marks that we fixed beforehand. Its measurements are mostly of small molecules, and its desorptions mostly of weakly bound ones, near 200 K. The 55 free-energy barriers to desorption from metals were 22% off, mostly too high, which passes, but is no better than guessing one value for all (rev-vdW-DF2 was 30% off, mostly too low, and misses). Without Au and Ag r²SCAN+rVV10's error is 32%, which would miss. The 31 on bare oxides and graphite were 18% off, which passes (rev-vdW-DF2 was 29% off, and misses). The 20 prefactors of desorption were 1.5 decades off, mostly too high, which only just passes, but is no better than guessing one value for all. The 16 free-energy barriers to a first reaction on metals were 26% off, mostly too low, which misses (rev-vdW-DF2 was 26% off, mostly too low, and misses). The 14 free-energy barriers to a layer's decomposition on metals were 51% off, mostly too high, which misses, and is no better than guessing one value for all (rev-vdW-DF2 was 50% off, and misses). The worst was four times too high, in a perfect layer that left its fragments no free site, and 3 more layers gave no value. The 10 chances that a precursor reacts at a collision were 4.2 decades off, too high in 8, which misses, and is no better than guessing one value for all (rev-vdW-DF2 was 4.0 decades off, too high in 8, and misses). About half of those references are our estimates from the dose that saturates a face, whereas the calculation is for its best site. The 12 chances that H₂ or CH₄ reacts at a collision with a metal were 1.6 decades off, too high in 12, which passes (rev-vdW-DF2 was 1.0 decades off, too high in 10, and passes). The 43 full layers' densities were 27% off, which misses. On metals the outcome was right for 42 of 43 molecules that react on heating, and 18 of 27 that leave whole, which misses. Another 5 of its slowest cases hadn't ended. No rate was checked for a precursor of Mo, Ru or Hf, on a native oxide, or for any precursor on a layer.", "The layer is one packing in a small periodic cell, on an ideal slab, and a missing molecule repeats in every cell. A real layer has a range of gaps, and boundaries and dirt, and can spread aside to make room. A co-reactant can also change it, as by hydrolysing a silane's remaining ligands. So these numbers don't say whether a real film grows. No barrier in a layer has been checked against a measurement.", "Forty cases on layers were searched again, from another seed and with twice the effort. In r²SCAN+rVV10, 76 bound states moved by 0.06 eV on average (5% of the binding), and three were lower by 0.2 to 0.9 eV. 126 reactions' tops moved by 0.15 eV (13% of their mean distance from the gas's level): 12 were lower by 0.2 to 1.3 eV, and 14 higher by 0.2 to 1.0. So the fastest rate at 250 °C moved over a hundredfold on 17 of 75 faces. Both searches share their potentials and their rules for sites, and can miss the same path.", "Outside the rates, energies are electronic ones, extrapolated to no smearing, with no zero-point, thermal or entropy terms and no spin–orbit coupling. They hold for this slab and coverage, and the slab's size wasn't varied for this case.", "These are calculated steps on ideal slabs, and no forecast of whether or where a film grows, even where the methods agree. A rule that we built on such steps called 22 of 50 published cases of selective deposition rightly (44%), where always saying “no selectivity” gets 25."], "doubts": ["Some of these results are doubtful; see the notes after them."], "on_the_full_layer": {"the_layer_alone": {"room_above_the_roomiest_site_Å": 3.8, "moments_muB": {"cell": -0.43}, "work_function_eV": 3.41, "cell's_moment_by_method_muB": {"r²SCAN+rVV10": 0.4, "rev-vdW-DF2": 0.0, "optB88-vdW": 0.0}, "dipole_e_Å": 0.75}, "binding": {"value": {"quantity": "adsorption energy of the whole precursor, which is negative where it binds", "eV": {"r²SCAN+rVV10": -3.83, "optB88-vdW": -3.46, "rev-vdW-DF2": -3.4}, "agreement": "The slab's 3 methods with dispersion agree on the sign, and span 0.43 eV, or 11% of r²SCAN+rVV10's value."}, "held_by": "bonding of its Mo to the face's Ru, bonding of its O to the face's Ru and bonding of its Cl to the face's Ru", "shortest_distances_Å": {"its O to the face's Ru": 1.98, "its Mo to the face's Ru": 2.5}, "height_of_its_Mo_above_the_undisturbed_layer's_highest_heavy_atom_Å": -3.7, "bader_charge_of_the_bound_molecule_e": -1.14, "notes": ["In optB88-vdW the atoms' moments differ much from r²SCAN+rVV10's in the bound precursor and the layer alone.", "In rev-vdW-DF2 the atoms' moments differ much from r²SCAN+rVV10's in the bound precursor and the layer alone."]}, "reactions": [{"sort": "scission of its Mo–Cl bond", "equation": "MoO₂Cl₂ → MoO₂Cl* + Cl*", "outcome": "DFT converged a saddle, which in the learned potential leads from the whole precursor to the products. On the way in between the inhibitors, the potential found no hump that lay above both its own top of the reaction and a level 1.1 eV under the gas.", "values": [{"quantity": "energy of the saddle, from the layer and the gas apart", "eV": {"r²SCAN+rVV10": -3.55, "optB88-vdW": -3.31, "rev-vdW-DF2": -3.18}, "agreement": "The slab's 3 methods with dispersion agree on the sign, and span 0.37 eV, or 10% of r²SCAN+rVV10's value."}, {"quantity": "barrier, from the bound precursor to the saddle", "eV": {"r²SCAN+rVV10": 0.28, "optB88-vdW": 0.15, "rev-vdW-DF2": 0.22}, "agreement": "The slab's 3 methods with dispersion span 0.13 eV, or 46% of r²SCAN+rVV10's value."}, {"quantity": "reaction energy with all the products on the surface, from the layer and the gas apart", "eV": {"r²SCAN+rVV10": -3.84, "optB88-vdW": -3.55, "rev-vdW-DF2": -3.47}, "agreement": "The slab's 3 methods with dispersion agree on the sign, and span 0.37 eV, or 10% of r²SCAN+rVV10's value."}], "notes": ["In optB88-vdW the atoms' moments differ much from r²SCAN+rVV10's in the reaction's top, the products on the surface and the layer alone.", "In rev-vdW-DF2 the atoms' moments differ much from r²SCAN+rVV10's in the reaction's top, the products on the surface and the layer alone."], "states": [{"state": "the reaction's top", "energy_eV": -3.55, "lengths_Å": {"Mo107–Cl111": 3.14, "Mo107–Ru59": 3.07, "Cl111–Ru61": 2.42}, "height_of_its_Mo_above_the_undisturbed_layer's_highest_heavy_atom_Å": -3.8, "bonded_neighbours_Å": {"Ru59": "O108 2.11, 8 Ru at 2.63 to 2.73, Mo107 3.07", "Ru61": "Cl111 2.42, 8 Ru at 2.60 to 2.73, Mo107 2.65", "Mo107": "O108 1.76, O109 1.89, Cl110 2.34, Ru53 2.61, Ru61 2.65, Ru60 3.04, Ru59 3.07", "Cl111": "Ru63 2.41, Ru61 2.42"}, "bader_charges_e": {"Ru59": 0.21, "Ru61": 0.0, "Mo107": 1.83, "Cl111": -0.52}, "moments_muB": {"cell": 0.27, "Ru59": 0.28, "Ru61": -0.04, "Mo107": 0.01, "Cl111": 0.01}, "work_function_eV": 4.41, "dipole_e_Å": 0.24}, {"state": "the products on the surface", "energy_eV": -3.84, "lengths_Å": {"Mo107–Cl111": 4.11, "Mo107–Ru59": 2.88, "Cl111–Ru61": 2.43}, "height_of_its_Mo_above_the_undisturbed_layer's_highest_heavy_atom_Å": -3.9, "bonded_neighbours_Å": {"Ru59": "O108 2.08, 8 Ru at 2.63 to 2.72, Mo107 2.88", "Ru61": "Cl111 2.43, 8 Ru at 2.58 to 2.72, Mo107 2.80", "Mo107": "O108 1.79, O109 1.91, Cl110 2.32, Ru53 2.44, Ru61 2.80, Ru59 2.88, Ru58 2.98, Ru60 3.08", "Cl111": "Ru63 2.39, Ru61 2.43, Ru50 2.55"}, "bader_charges_e": {"Ru59": 0.2, "Ru61": 0.03, "Mo107": 1.74, "Cl111": -0.48}, "moments_muB": {"cell": 0.16, "Ru59": 0.31, "Ru61": -0.05, "Mo107": -0.01, "Cl111": 0.0}, "work_function_eV": 4.36, "dipole_e_Å": 0.27}], "positions_Å": {"the reaction's top": "Ru53 -1.35 5.35 12.90; Ru58 -2.67 3.20 13.73; Ru59 -2.69 7.44 13.78; Ru60 -0.03 3.24 13.74; Ru61 0.04 7.37 13.75; Ru63 2.68 7.44 13.72; Mo107 -0.91 5.58 15.46; O108 -2.40 6.49 15.64; O109 -1.40 3.76 15.29; Cl110 0.12 5.21 17.53; Cl111 1.39 7.71 15.73"}}], "not_searched": ["No further reaction was searched, since in the learned potential the precursor reacts freely with the face itself."], "note_on_the_rates": "The bound precursor hardly leaves at these temperatures, so its metal is taken up however slowly it then reacts.", "rates": {"celsius": [250, 400, 550], "gas_pressure_Pa": 10, "log10_collisions_with_a_site_per_second": [4.2, 4.2, 4.1], "the_whole_molecule": {"vibrations": "estimated", "entropy_of_adsorption_J_per_mol_K_at_400_C_and_1_bar": -180, "desorption": {"log10_prefactor_per_second_at_400_C": 17.4, "arrhenius_activation_energy_eV_at_400_C": {"r²SCAN+rVV10": 3.71, "rev-vdW-DF2": 3.28, "optB88-vdW": 3.34}, "log10_rate_constant_per_second": {"r²SCAN+rVV10": [-18.4, -10.4, -5.4], "rev-vdW-DF2": [-14.2, -7.2, -2.7], "optB88-vdW": [-14.8, -7.6, -3.1], "spread": [4.2, 3.2, 2.7]}}, "log10_share_of_sites_taken_if_it_did_not_react": {"r²SCAN+rVV10": [0.0, 0.0, 0.0], "rev-vdW-DF2": [0.0, 0.0, 0.0], "optB88-vdW": [0.0, 0.0, 0.0], "spread": [0.0, 0.0, 0.0]}}, "reactions": [{"equation": "MoO₂Cl₂ → MoO₂Cl* + Cl*", "note": "By r²SCAN+rVV10 at 250 °C its product mostly falls back, so its rate rests on the assumed further step, and would be higher if that is quicker.", "vibrations": "from the clean face and estimated", "over_its_transition_state_from_the_bound_molecule": {"log10_prefactor_per_second_at_400_C": 13.2, "arrhenius_activation_energy_eV_at_400_C": {"r²SCAN+rVV10": 0.34, "rev-vdW-DF2": 0.28, "optB88-vdW": 0.21}, "log10_rate_constant_per_second": {"r²SCAN+rVV10": [9.9, 10.7, 11.1], "rev-vdW-DF2": [10.6, 11.2, 11.5], "optB88-vdW": [11.2, 11.7, 12.0], "spread": [1.3, 1.0, 0.9]}}, "log10_reverse_rate_constant_per_second": {"r²SCAN+rVV10": [9.9, 10.6, 11.1], "rev-vdW-DF2": [9.9, 10.7, 11.1], "optB88-vdW": [10.4, 11.0, 11.5], "spread": [0.5, 0.4, 0.4]}, "log10_rate_of_first_reaching_its_product_per_site_per_second": {"r²SCAN+rVV10": [4.2, 4.2, 4.1], "rev-vdW-DF2": [4.2, 4.2, 4.1], "optB88-vdW": [4.2, 4.2, 4.1], "spread": [0.0, 0.0, 0.0]}, "log10_rate_per_site_per_second": {"r²SCAN+rVV10": [0.1, 0.0, 0.0], "rev-vdW-DF2": [0.6, 0.5, 0.4], "optB88-vdW": [0.8, 0.6, 0.5], "spread": [0.7, 0.6, 0.5]}}]}}, "on_the_layer_with_one_molecule_missing": {"the_layer_alone": {"room_above_the_roomiest_site_Å": 4.1, "moments_muB": {"cell": -0.07}, "work_function_eV": 3.72, "cell's_moment_by_method_muB": {"r²SCAN+rVV10": 0.1, "rev-vdW-DF2": 0.0, "optB88-vdW": 0.0}, "dipole_e_Å": 0.59}, "binding": {"value": {"quantity": "adsorption energy of the whole precursor, which is negative where it binds", "eV": {"r²SCAN+rVV10": -4.07, "optB88-vdW": -3.66, "rev-vdW-DF2": -3.65}, "agreement": "The slab's 3 methods with dispersion agree on the sign, and span 0.42 eV, or 10% of r²SCAN+rVV10's value."}, "held_by": "bonding of its Mo to the face's Ru, bonding of its O to the face's Ru and bonding of its Cl to the face's Ru", "shortest_distances_Å": {"its O to the face's Ru": 1.97, "its Mo to the face's Ru": 2.53}, "height_of_its_Mo_above_the_undisturbed_layer's_highest_heavy_atom_Å": -2.9, "bader_charge_of_the_bound_molecule_e": -1.07, "notes": ["In optB88-vdW the atoms' moments differ much from r²SCAN+rVV10's in the bound precursor and the layer alone.", "In rev-vdW-DF2 the atoms' moments differ much from r²SCAN+rVV10's in the bound precursor and the layer alone."]}, "reactions": [{"sort": "scission of its Mo–Cl bond", "equation": "MoO₂Cl₂ → MoO₂Cl* + Cl*", "outcome": "DFT converged a saddle, which in the learned potential leads from the whole precursor to the products. On the way in between the inhibitors, the potential found no hump that lay above both its own top of the reaction and a level 1.1 eV under the gas. That top lies below the bound precursor, so no barrier from there was found.", "doubts": ["Some of these results are doubtful; see the notes after them."], "values": [{"quantity": "energy of the saddle, from the layer and the gas apart", "eV": {"r²SCAN+rVV10": -4.12, "optB88-vdW": -3.76, "rev-vdW-DF2": -3.72}, "agreement": "The slab's 3 methods with dispersion agree on the sign, and span 0.40 eV, or 10% of r²SCAN+rVV10's value."}, {"quantity": "reaction energy with all the products on the surface, from the layer and the gas apart", "eV": {"r²SCAN+rVV10": -4.57, "optB88-vdW": -4.16, "rev-vdW-DF2": -4.15}, "agreement": "The slab's 3 methods with dispersion agree on the sign, and span 0.42 eV, or 9% of r²SCAN+rVV10's value."}], "notes": ["In optB88-vdW the atoms' moments differ much from r²SCAN+rVV10's in the reaction's top, the products on the surface and the layer alone.", "In rev-vdW-DF2 the atoms' moments differ much from r²SCAN+rVV10's in the reaction's top, the products on the surface and the layer alone."], "states": [{"state": "the reaction's top", "energy_eV": -4.12, "lengths_Å": {"Mo86–Cl90": 2.98, "Mo86–Ru53": 2.61, "Cl90–Ru61": 2.43}, "height_of_its_Mo_above_the_undisturbed_layer's_highest_heavy_atom_Å": -3.1, "bonded_neighbours_Å": {"Ru53": "10 Ru at 2.55 to 2.74, Mo86 2.61", "Ru61": "Cl90 2.43, 8 Ru at 2.60 to 2.75, Mo86 2.62", "Mo86": "O87 1.76, O88 1.92, Cl89 2.35, Cl90 2.98, Ru53 2.61, Ru61 2.62, Ru59 3.00, Ru60 3.12", "Cl90": "Ru61 2.43, Ru63 2.46, Mo86 2.98"}, "bader_charges_e": {"Ru53": -0.04, "Ru61": -0.01, "Mo86": 1.83, "Cl90": -0.53}, "moments_muB": {"cell": -0.37, "Ru53": 0.0, "Ru61": -0.05, "Mo86": 0.01, "Cl90": 0.01}, "work_function_eV": 4.58, "dipole_e_Å": 0.15}, {"state": "the products on the surface", "energy_eV": -4.57, "lengths_Å": {"Mo86–Cl90": 3.88, "Mo86–Ru53": 2.43, "Cl90–Ru61": 2.45}, "height_of_its_Mo_above_the_undisturbed_layer's_highest_heavy_atom_Å": -3.2, "bonded_neighbours_Å": {"Ru53": "Mo86 2.43, 10 Ru at 2.54 to 2.75", "Ru61": "Cl90 2.45, 8 Ru at 2.59 to 2.78, Mo86 2.91", "Mo86": "O87 1.80, O88 1.94, Cl89 2.32, Ru53 2.43, Ru59 2.84, Ru58 2.88, Ru61 2.91, Ru60 3.14", "Cl90": "Ru63 2.35, Ru61 2.45"}, "bader_charges_e": {"Ru53": -0.1, "Ru61": 0.06, "Mo86": 1.69, "Cl90": -0.49}, "moments_muB": {"cell": -0.78, "Ru53": -0.02, "Ru61": -0.14, "Mo86": 0.01, "Cl90": 0.01}, "work_function_eV": 4.59, "dipole_e_Å": 0.15}], "positions_Å": {"the reaction's top": "Ru53 -1.36 5.35 12.91; Ru58 -2.66 3.21 13.75; Ru59 -2.72 7.44 13.79; Ru60 -0.03 3.25 13.76; Ru61 0.03 7.39 13.74; Ru63 2.69 7.44 13.71; Mo86 -0.97 5.68 15.47; O87 -2.48 6.56 15.67; O88 -1.42 3.82 15.28; Cl89 -0.07 5.13 17.57; Cl90 1.36 7.52 15.77"}, "notes_on_the_results": {"doubts": ["The program warned of the electronic state or energy of the products on the surface (unconfirmed state)."]}}, {"sort": "the reaction of a pose as DFT relaxed it", "equation": "MoO₂Cl₂ → its products* (Mo–Cl parted)", "outcome": "A pose that the learned potential had reached from the gas, with springs keeping the precursor whole, reacted as DFT relaxed it. No barrier before that pose was searched for.", "values": [{"quantity": "reaction energy with all the products on the surface, from the layer and the gas apart", "eV": {"r²SCAN+rVV10": -3.91, "optB88-vdW": -3.45, "rev-vdW-DF2": -3.5}, "agreement": "The slab's 3 methods with dispersion agree on the sign, and span 0.46 eV, or 12% of r²SCAN+rVV10's value."}], "notes": ["In optB88-vdW the atoms' moments differ much from r²SCAN+rVV10's in the products on the surface and the layer alone.", "In rev-vdW-DF2 the atoms' moments differ much from r²SCAN+rVV10's in the products on the surface and the layer alone."], "states": [{"state": "the products on the surface", "energy_eV": -3.91, "height_of_its_Mo_above_the_undisturbed_layer's_highest_heavy_atom_Å": -3.3, "bonded_neighbours_Å": {"Mo86": "O87 1.92, O88 1.97, Cl90 2.34, Cl89 2.72, Ru61 2.59, Ru55 2.62, Ru60 2.69, Ru53 2.70"}, "bader_charges_e": {"Mo86": 1.63}, "moments_muB": {"cell": 0.04, "Mo86": 0.02}, "work_function_eV": 4.59, "dipole_e_Å": 0.15}]}], "not_searched": ["No further reaction was searched, since in the learned potential the precursor reacts freely with the face itself."], "note_on_the_rates": "The bound precursor hardly leaves at these temperatures, so its metal is taken up however slowly it then reacts.", "rates": {"celsius": [250, 400, 550], "gas_pressure_Pa": 10, "log10_collisions_with_a_site_per_second": [4.2, 4.2, 4.1], "the_whole_molecule": {"vibrations": "estimated", "entropy_of_adsorption_J_per_mol_K_at_400_C_and_1_bar": -180, "desorption": {"log10_prefactor_per_second_at_400_C": 17.4, "arrhenius_activation_energy_eV_at_400_C": {"r²SCAN+rVV10": 3.95, "rev-vdW-DF2": 3.53, "optB88-vdW": 3.53}, "log10_rate_constant_per_second": {"r²SCAN+rVV10": [-20.7, -12.2, -6.8], "rev-vdW-DF2": [-16.7, -9.1, -4.3], "optB88-vdW": [-16.7, -9.1, -4.3], "spread": [4.0, 3.1, 2.5]}}, "log10_share_of_sites_taken_if_it_did_not_react": {"r²SCAN+rVV10": [0.0, 0.0, 0.0], "rev-vdW-DF2": [0.0, 0.0, 0.0], "optB88-vdW": [0.0, 0.0, 0.0], "spread": [0.0, 0.0, 0.0]}}, "reactions": [{"equation": "MoO₂Cl₂ → MoO₂Cl* + Cl*", "note": "By r²SCAN+rVV10 at 400 °C its product mostly falls back, so its rate rests on the assumed further step, and would be higher if that is quicker, as when its parts move apart on the metal or one of them desorbs.", "vibrations": "from the clean face and estimated", "over_its_transition_state_from_the_bound_molecule": {"log10_prefactor_per_second_at_400_C": 13.2, "arrhenius_activation_energy_eV_at_400_C": {"r²SCAN+rVV10": 0.01}, "log10_rate_constant_per_second": {"r²SCAN+rVV10": ["at once", 13.1, 13.1], "rev-vdW-DF2": ["at once", "at once", "at once"], "optB88-vdW": ["at once", "at once", "at once"]}}, "log10_reverse_rate_constant_per_second": {"r²SCAN+rVV10": [8.3, 9.4, 10.1], "rev-vdW-DF2": [8.5, 9.6, 10.2], "optB88-vdW": [8.8, 9.7, 10.4], "spread": [0.5, 0.3, 0.3]}, "log10_rate_of_first_reaching_its_product_per_site_per_second": {"r²SCAN+rVV10": [4.2, 4.2, 4.1], "rev-vdW-DF2": [4.2, 4.2, 4.1], "optB88-vdW": [4.2, 4.2, 4.1], "spread": [0.0, 0.0, 0.0]}, "log10_rate_per_site_per_second_if_it_were_the_only_reaction": {"r²SCAN+rVV10": [4.1, 3.6, 3.0], "rev-vdW-DF2": [4.1, 3.6, 3.0], "optB88-vdW": [4.1, 3.6, 3.1], "spread": [0.0, 0.0, 0.1]}}, {"equation": "MoO₂Cl₂ → its products* (Mo–Cl parted)", "note": "No barrier was found on the path to its product. By r²SCAN+rVV10 at 250 °C its product mostly falls back, so its rate rests on the assumed further step, and would be higher if that is quicker.", "vibrations": "estimated", "log10_rate_per_site_per_second_if_it_were_the_only_reaction": {"r²SCAN+rVV10": [-1.6, -1.2, -1.0], "rev-vdW-DF2": [-1.5, -1.1, -0.9], "optB88-vdW": [-1.9, -1.5, -1.2], "spread": [0.4, 0.4, 0.3]}}]}}, "notes_on_the_results": {"doubts": ["In r²SCAN+rVV10 this slab is slightly lower with weak magnetic moments, which are probably an artefact of the functional."]}, "run_times": ["annealing of the layer with the learned potential PET-MAD and D3(BJ), 2 runs (85 to 106 atoms): 248 to 406 s each on 16 vCPUs (AMD EPYC).", "search for the precursor's poses on the layer with the learned potential PET-MAD and D3(BJ), 2 runs (90 to 111 atoms): 410 to 739 s each on 16 vCPUs (AMD EPYC).", "search for the precursor's reaction in the layer with the learned potential PET-MAD and D3(BJ), 2 runs (90 to 111 atoms): 1,075 to 2,881 s each on 16 vCPUs (AMD EPYC).", "r²SCAN+rVV10 relaxation of a molecule in the DFT code, with the learned potential PET-MAD choosing the steps (5 atoms): 22 s on 8 vCPUs (AMD EPYC).", "r²SCAN+rVV10 single point of a molecule in the DFT code, with a search for lower electronic states (5 atoms): 33 s on 8 vCPUs (AMD EPYC).", "r²SCAN+rVV10 relaxation, with the learned potential PET-MAD choosing the steps, 5 runs (85 to 111 atoms): 658 to 4,073 s each on 32 vCPUs (AMD EPYC, Intel Xeon).", "anneals by molecular dynamics, and relaxations with a learned potential, and not DFT, 4 runs (90 to 111 atoms): 49 to 203 s each on one shared H100.", "r²SCAN+rVV10 single point, with a search for lower electronic states, 4 runs (106 to 111 atoms): 416 to 1,128 s each on 32 vCPUs (AMD EPYC, Intel Xeon).", "r²SCAN+rVV10 search for a saddle in the DFT code, with the learned potential PET-MAD choosing the steps (111 atoms): 777 s on 32 vCPUs (AMD EPYC).", "rev-vdW-DF2 single point, with a search for lower electronic states, 4 runs (106 to 111 atoms): 162 to 318 s each on 32 vCPUs (AMD EPYC, Intel Xeon).", "optB88-vdW single point, with a search for lower electronic states, 4 runs (106 to 111 atoms): 144 to 304 s each on 32 vCPUs (AMD EPYC, Intel Xeon).", "rev-vdW-DF2 single point of a molecule in the DFT code, with a search for lower electronic states (5 atoms): 16 s on 8 vCPUs (AMD EPYC).", "optB88-vdW single point of a molecule in the DFT code, with a search for lower electronic states (5 atoms): 15 s on 8 vCPUs (AMD EPYC).", "r²SCAN+rVV10 relaxation, with the learned potential PET-MAD choosing the steps, 4 runs (90 atoms): 975 to 3,205 s each on 16 vCPUs (AMD EPYC, Intel Xeon).", "r²SCAN+rVV10 single point, with a search for lower electronic states, 5 runs (85 to 90 atoms): 568 to 4,816 s each on 16 vCPUs (AMD EPYC, Intel Xeon).", "r²SCAN+rVV10 search for a saddle in the DFT code, with the learned potential PET-MAD choosing the steps (90 atoms): 4,711 s on 16 vCPUs (Intel Xeon).", "rev-vdW-DF2 single point, with a search for lower electronic states, 5 runs (85 to 90 atoms): 257 to 937 s each on 16 vCPUs (AMD EPYC, Intel Xeon).", "optB88-vdW single point, with a search for lower electronic states, 5 runs (85 to 90 atoms): 257 to 1,281 s each on 16 vCPUs (AMD EPYC, Intel Xeon)."]}